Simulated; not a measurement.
{"formula": "BaRu2O8", "space_group": "C2/m", "property": "magnetic moments under pressure", "method": {"name": "r²SCAN, from cells of slightly less and more volume with the shape and atoms relaxed, at 0 K", "program": "dft", "known_error": "In our tests of r²SCAN on three strongly magnetic metals, the net moment's fall with pressure was within 12% of the measured one in two of them, but three times too small in YFe₂, and in 29 crystals whose d ln m/d ln V was 1 or more, another meta-GGA found no magnetic order in half, and typically differed by a factor of two in the rest."}, "notes": ["The remaining notes are on the crystal's structure and ground state.", "Without a U, r²SCAN can turn an insulating oxide or halide with moments into a metal.", "r²SCAN can give a metal moments that are too large, or that the real one lacks, and can choose the wrong order."], "caution": "The crystal's structure or ground state is in some doubt; see the notes after the results.", "structure": {"cell": {"a": 10.806, "b": 5.318, "c": 6.742, "beta": 111.63}, "sites": [["Ba", "2a", 0, 0, 0], ["Ru", "4i", 0.2115, 0, 0.694], ["O", "4i", 0.1666, 0, 0.4193], ["O", "4i", 0.3828, 0, 0.8186], ["O", "8j", 0.1442, 0.2507, 0.7802]], "relaxed_in": "r²SCAN", "starting_structure": "a calculated one from the Alexandria database"}, "values": {"log_moment_slope_with_log_volume": 0.02, "hydrostatic_bulk_modulus_GPa": 28.8}, "ground_state": {"method": "r²SCAN", "program": "dft", "energy_above_hull_meV_per_atom": 100, "magnetic_order": "ferromagnetic", "kind_of_order_is_decided_in_this_method": false}, "notes_on_the_results": {"notes": ["With 2% less and more volume (steps of 0.02 in ln V), and the shape and atoms relaxed, in the same magnetic order, the pressure changes by +0.61 and −0.54 GPa, which is a bulk modulus of 28.8 GPa. Each 1% of volume changes a by 0.59%, b by 0.38% and c by 0.06%, and the angles too.", "The integral of the spin density's size, which is 0.20 μB per atom, changes by −0.04% when squeezed and by +0.03% when stretched, so d ln m/d ln V is 0.02. The net moment doesn't change.", "The remaining notes are on the crystal's structure and ground state.", "The magnetic order is undecided, since the lowest states are too close to rank with confidence.", "The ground state leaves out spin–orbit coupling, which is strong on Ru, and can change or remove the moments, and with them the order and any gap."]}, "run_times": {"this_property": ["r²SCAN relaxation in a fixed cell, 9 runs (11 atoms, 480 k-points, spin-polarised): from 19 s (1 step) to 48 s (5 steps) on 16 vCPUs (AMD EPYC), summing to 5.5 min."]}}